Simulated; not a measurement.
{"formula": "BiCdS2Cl", "space_group": "Pnma", "property": "effective masses", "method": {"name": "r²SCAN without spin–orbit coupling or phonons, as the bare bands' conductivity masses, averaged over each edge's carriers at 300 K", "program": "The DFT code and BoltzTraP2 26.3.1", "known_error": "Without spin–orbit coupling, masses in compounds of Tl, Pb, Bi, Po or At can be far off, and in our tests on two lead chalcogenides were about four times the measured ones or more."}, "notes": ["A carrier's mass is the harmonic mean over directions.", "The distance to the next band is the least at one k-point, among the states within 0.1 eV of the edge.", "Spin–orbit coupling on its heavy atoms can change the masses markedly.", "The remaining notes are on the crystal's structure and ground state.", "Without spin–orbit coupling, the gap in r²SCAN of a compound of Pb, Bi or Po can be far wider than the real one, as it is in PbTe and Bi₂Te₃.", "With spin–orbit coupling a gap in r²SCAN is usually too narrow, so it needn't be nearer the real one than the gap without."], "values": {"electron_mass_mₑ": 0.42, "electron_masses_by_direction_mₑ": {"along b": 0.21, "along a": 0.52, "along c": 3.3}, "electron_density_of_states_mass_mₑ": 0.79, "effective_density_of_conduction_states_at_300_K_per_cm3": 1.8e+19, "conduction_bottom_at": "Γ", "distance_to_the_next_conduction_band_eV": 0.0, "hole_mass_mₑ": 2.4, "hole_masses_by_direction_mₑ": {"along c": 2.0, "along b": 2.4, "along a": 3.0}, "hole_density_of_states_mass_mₑ": 3.4, "effective_density_of_valence_states_at_300_K_per_cm3": 1.6e+20, "valence_top_at": "Γ", "distance_to_the_next_valence_band_eV": 0.0}, "structure": {"cell": {"a": 9.566, "b": 3.991, "c": 12.67}, "sites": [["Bi", "4c", 0.1952, 0.25, 0.0278], ["Cd", "4c", 0.4984, 0.25, 0.7624], ["S", "4c", 0.2538, 0.25, 0.6685], ["S", "4c", 0.447, 0.25, 0.3886], ["Cl", "4c", 0.0701, 0.25, 0.3923]], "relaxed_in": "r²SCAN", "starting_structure": "a measured one from the Crystallography Open Database"}, "ground_state": {"method": "r²SCAN", "program": "dft", "energy_above_hull_meV_per_atom": 0, "magnetic_order": "none"}, "run_times": {"this_property": ["r²SCAN single point with band energies, 6 runs (20 atoms, 20 k-points): from 11 s (bands at 32 k-points) to 35 s (bands at 320 k-points) on 16 vCPUs (AMD EPYC), summing to 2.6 min.", "r²SCAN single point with band energies (20 atoms, 20 k-points, bands at 1 k-point): 13 s on 4 vCPUs (AMD EPYC).", "BoltzTraP2, band interpolation and Boltzmann transport (20 atoms, 10 bands, 702 irreducible k-points): 16 s on 4 vCPUs (AMD EPYC).", "Together these used 44 vCPU-minutes."]}}